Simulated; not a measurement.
{"formula": "Am4O4S3", "space_group": "Amm2", "property": "magnetic ground state among collinear orders", "method": {"name": "r²SCAN", "program": "dft", "known_error": "On compounds of Ce, Yb and the actinides in our tests, it told rightly whether a magnet has a net moment or is an antiferromagnet in 29 of 41, and gave moments to 30 of 43 that have no magnetic order."}, "notes": ["The moments are spins alone, and a site's is that within a sphere whose radius is about 0.4 of its atom's shortest bond.", "A label such as Am1 counts that element's sites, in the structure's order.", "The values with spin–orbit coupling rest on a further run, with no atom moved and the spins started along c. All the others leave it out.", "The polarisation is averaged over about 0.1 eV.", "Nearly all the compounds of Am from which the hull is built are copies of like elements' compounds, so a missing competing phase is likelier than usual.", "A partly filled 5f shell has several states in r²SCAN, and a calculation can end in one that is up to 0.1 eV per atom above the lowest, with another gap and another ranking of the magnetic orders. In our tests against measurement, r²SCAN bound trivalent americium too weakly, by about 0.8 eV for each Am atom, and tetravalent by 0.4. So it can make americium divalent where it really isn't.", "The moments on americium are the spins alone, without the orbital moment. In trivalent americium, the usual kind, the orbital moment cancels the spin, so americium may really have no moment.", "Without a U, r²SCAN can turn an insulating oxide or halide with moments into a metal.", "r²SCAN can give a metal moments that are too large, or that the real one lacks, and can choose the wrong order."], "caution": "Some of these results are doubtful; see the notes after them.", "structure": {"cell": {"a": 8.28, "b": 3.887, "c": 12.418}, "sites": [["Am", "2a", 0, 0, 0], ["Am", "2b", 0.5, 0, 0.0278], ["Am", "4c", 0.2342, 0, 0.7011], ["O", "2a", 0, 0, 0.5966], ["O", "2b", 0.5, 0, 0.6321], ["O", "4c", 0.2424, 0, 0.0947], ["S", "2a", 0, 0, 0.323], ["S", "4c", 0.3704, 0, 0.3636]], "relaxed_in": "r²SCAN", "starting_structure": "a guess, made by putting other elements into another crystal's structure, with its cell estimated from like compounds, by learned potentials and a fit to DFT's volumes"}, "values": {"magnetic_order": "ferromagnetic", "kind_of_order_is_decided_in_this_method": true, "net_moment_μB_per_formula_unit": 24.0, "magnetisation_T": 1.4, "site_moments_μB": {"Am1": 5.36, "Am2": 5.35, "Am3": 5.45, "O1": -0.08, "O2": -0.06, "O3": -0.08, "S1": -0.08}, "spin_polarisation_at_fermi_level_percent": 100, "whole_band_gap_of_the_insulating_spin_eV": 2.56, "with_spin_orbit": {"sizes_of_spin_moments_μB": {"Am": {"from": 5.16, "to": 5.28}}, "net_spin_moment_μB_per_formula_unit": 23.35}, "without_it_on_the_same_k_points": {"sizes_of_spin_moments_μB": {"Am": {"from": 5.35, "to": 5.45}}, "net_spin_moment_μB_per_formula_unit": 24.0}, "list_of_orders": [{"order": "parallel spins", "energy_meV_per_magnetic_atom": 0}, {"order": "spins opposed in none of the Am2–Am3 pairs at 3.64 Å, half of the Am1–Am3 pairs at 3.71 Å, half at 4.19 Å, none of the Am3–Am3 pairs at 4.40 Å, half of the Am1–Am3 pairs at 5.71 Å and none of the Am2–Am3 pairs at 6.03 Å", "energy_meV_per_magnetic_atom": 11.8}, {"order": "spins opposed in 1/4 of the Am2–Am3 pairs at 3.64 Å, 1/4 of the Am1–Am3 pairs at 3.71 Å, 1/4 at 4.19 Å, half of the Am3–Am3 pairs at 4.40 Å, 1/4 of the Am1–Am3 pairs at 5.71 Å and 1/4 of the Am2–Am3 pairs at 6.03 Å", "energy_meV_per_magnetic_atom": 13.5}, {"order": "spins opposed in none of the Am2–Am3 pairs at 3.64 Å, none of the Am1–Am3 pairs at 3.71 Å, all at 4.19 Å, none of the Am3–Am3 pairs at 4.40 Å, all of the Am1–Am3 pairs at 5.71 Å and all of the Am2–Am3 pairs at 6.03 Å", "energy_meV_per_magnetic_atom": 17.1}]}, "ground_state": {"method": "r²SCAN", "program": "dft", "energy_above_hull_meV_per_atom": 25}, "notes_on_the_results": {"notes": ["By their coarse meshes of k-points, the list's energies can be several meV off.", "The pairs that S bridges at over 140° are Am–S–Am at 5.71 Å (141°) and 6.03 Å (179°).", "This is the lowest state found from 16 collinear starts. The list's distances and energies, per Am, are from rougher runs with fewer k-points, on the structure relaxed from parallel spins. With the two compared states relaxed and with the full k-points, the best other state lies 10.8 meV per Am higher. The list leaves out further states, from +16.5 up.", "It is a half-metal, with its gap in the minority spin. r²SCAN puts the filled 5f levels of americium too high and the empty ones too low, which can close a gap, and then makes its magnetic order and spin polarisation unreliable.", "Spin–orbit coupling takes the ground state's density of states at the Fermi level from 0.39 to 1.04 per eV per atom. So large a change may come from a sharp peak, and is then unreliable."]}}